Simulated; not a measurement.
{"formula": "Y3Cu3Si", "space_group": "C2/m", "property": "orbital make-up of the electronic states", "method": {"name": "r²SCAN, with Löwdin's projections of the states", "program": "our DFT code", "known_error": "In our tests on 61 crystals, our DFT code and VASP agreed within 0.05 eV on a centre and 1 point on a share nine times in ten, but another choice of orbitals often changes a share by 10 to 60% of itself, and typically moves a centre by 0.1 eV, or by 0.3 for an early metal's d and 0.7 for a metal's p."}, "notes": ["Our DFT code projects the states on free atoms' orbitals, made orthogonal by Löwdin's method, and our own script averages over energy, so counts and shares are approximate.", "A shell's centre is the mean energy of the middle 80% of its filled states, over all its element's atoms, and its marks are the means around their 10% and 90% points. Its count includes its share of the bonds, so a formally empty shell has one too.", "Energies are from the Fermi level, and states are counted down to −12 eV, or −17 for Y 4d and Si 3p. A shell may have gaps between its marks, so its centre is a mean and needn't be a level. Weight in a distant band can pull a mark far out, and the centre too.", "Densities of states are of both spins, and are converged to about 5%, except beside narrow peaks and in dips. Those at the Fermi level are averaged over about 0.1 eV, so beside a steep edge they take in its tail.", "The rest of the states lies in shells that aren't named, such as most elements' outer s, or in no orbital, as between the atoms. Most metals' empty p shells aren't projected on, so their neighbours' counts and shares take in part of that weight.", "The d shell of Y is wide enough to take in part of the neighbours' states, so its weight in the filled states and at the Fermi level can be too high."], "values": {"filled_shells": {"Y 4d": {"electrons_per_atom": 2.1, "centre_eV": -2.04, "lower_mark_eV": -5.1, "upper_mark_eV": -0.3}, "Cu 3d": {"electrons_per_atom": 9.7, "centre_eV": -3.4, "lower_mark_eV": -4.0, "upper_mark_eV": -2.6}, "Si 3p": {"electrons_per_atom": 3.4, "centre_eV": -2.86, "lower_mark_eV": -5.2, "upper_mark_eV": -0.7}}, "states_at_the_fermi_level_per_eV_per_atom": 0.65, "mean_states_per_eV_per_atom_in_ranges_from_the_fermi_level": {"−1.5 to 0 eV": 0.58, "−0.3 to 0 eV": 0.54, "0 to 0.3 eV": 0.72, "0 to 1.5 eV": 0.77}, "shares_at_the_fermi_level_percent": {"Y 4d": 65, "Si 3p": 6, "Cu 3d": 6, "the rest": 22}, "states_at_the_fermi_level_per_eV_per_atom_of_its_element": {"Y 4d": 1.0, "Cu 3d": 0.096, "Si 3p": 0.29}}, "structure": {"cell": {"a": 10.133, "b": 4.076, "c": 14.492, "beta": 109.11}, "sites": [["Y", "4i", 0.0417, 0, 0.3932], ["Y", "4i", 0.1019, 0, 0.9197], ["Y", "4i", 0.2538, 0, 0.2352], ["Cu", "4i", 0.3603, 0, 0.4595], ["Cu", "4i", 0.397, 0, 0.9221], ["Cu", "4i", 0.4525, 0, 0.7631], ["Si", "4i", 0.2519, 0, 0.6104]], "relaxed_in": "r²SCAN", "starting_structure": "a calculated one from the Alexandria database"}, "ground_state": {"method": "r²SCAN", "program": "our DFT code", "energy_above_hull_meV_per_atom": 43, "magnetic_order": "none"}, "notes_on_the_results": {"notes": ["Within 1.5 eV of the Fermi level the density of states, per eV and atom and averaged over about 0.1 eV, is highest (0.95) at +0.65 eV. It stays above half of that from −1.48 to +1.43 eV. Within 1.5 eV of the Fermi level it is lowest (0.45) at the lower end of that range."]}, "run_times": {"this_property": ["Our DFT code, r²SCAN single point with density of states (14 atoms, 10×10×10 k-mesh, 18×18×18 k-mesh for the density of states): 3.5 min on 16 vCPUs (AMD EPYC)."]}}